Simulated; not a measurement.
{"formula": "Sr2Pt2Bi3", "space_group": "C2/m", "property": "electric field gradients and quadrupole couplings", "method": {"name": "r²SCAN+rVV10", "program": "dft", "known_error": "These runs use's own PAW data, which differ from the ground state's."}, "notes": ["Spin–orbit coupling is left out, which can move the gradients at and beside Pt and Bi. In our tests it moved some heavy elements' by next to nothing, and Bi's in Bi₂Se₃ by over half.", "We haven't compared a gradient at Pt with measurement, so the known error doesn't cover it."], "caution": "Some of these results are doubtful; see the notes after them.", "values": {"sites": {"Sr": {"Vzz_1e21_V_per_m2": 4.84, "asymmetry": 0.79, "isotope": "87Sr", "quadrupole_coupling_size_MHz": 35.7, "highest_NQR_line_MHz": 5.64}, "Pt": {"Vzz_1e21_V_per_m2": -5.09, "asymmetry": 0.53}, "Bi1": {"Vzz_1e21_V_per_m2": -76.4, "asymmetry": 0.65, "Vzz_axis": "at 83° to its shortest bond (to Pt)", "isotope": "209Bi", "quadrupole_coupling_size_MHz": 779, "highest_NQR_line_MHz": 125}, "Bi2": {"Vzz_1e21_V_per_m2": 29.4, "asymmetry": 0.01, "Vzz_axis": "at 82° to its shortest bond (to Pt)", "isotope": "209Bi", "quadrupole_coupling_size_MHz": 300, "highest_NQR_line_MHz": 49.9}}}, "structure": {"cell": {"a": 11.304, "b": 4.474, "c": 7.95, "beta": 109.64}, "sites": [["Sr", "4i", 0.3488, 0, 0.1951], ["Pt", "4i", 0.3485, 0, 0.7524], ["Bi", "2a", 0, 0, 0], ["Bi", "4i", 0.1255, 0, 0.4492]], "relaxed_in": "r²SCAN+rVV10", "starting_structure": "a calculated one from the Alexandria database"}, "ground_state": {"method": "r²SCAN+rVV10", "program": "dft", "energy_above_hull_meV_per_atom": 127, "magnetic_order": "none"}, "notes_on_the_results": {"notes": ["The gradients are for atoms at rest. Vzz is the tensor's principal value of largest size. A coupling is the size of eQVzz/h, for the isotope's tabulated quadrupole moment Q (Stone, IAEA, INDC(NDS)-0833, 2021, and for Bi arXiv:2503.19488). A site's number counts its element's sites in the structure's order.", "By Löwdin's projections in the DFT code, Bi1's p orbital along the axis of Vzz holds 1.33 electrons, and the two across it 1.01 each on average; Bi2's p orbital along the axis of Vzz holds 0.97 electrons, and the two across it 1.13 each on average. These counts move charge from anions to cations, so they compare only between sites with like neighbours, and to about 0.03 electron. In our tests such counts followed large changes of a gradient, but not always those of about 10%.", "The gradient at Pt is what is left of large parts that cancel.", "At Sr and Pt, a coarser mesh of k-points may change the gradient by up to a quarter, or by 0.04 × 10²¹ V/m² where it is small."]}, "run_times": {"this_property": ["r²SCAN+rVV10 single point with electric field gradients (7 atoms, 2,160 k-points): 33 s on 16 vCPUs (Intel Xeon).", "r²SCAN+rVV10 single point with electric field gradients on a coarser k-mesh as a check (7 atoms, 972 k-points): 46 s on 4 vCPUs (Intel Xeon).", "r²SCAN+rVV10 single point (7 atoms, 576 k-points): 14 s on 16 vCPUs (AMD EPYC).", "Together these used 16 vCPU-minutes."]}}